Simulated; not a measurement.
{"formula": "YNi2", "space_group": "Fd-3m", "property": "electric field gradients and quadrupole couplings", "method": {"name": "r²SCAN", "program": "our DFT code", "known_error": "In our tests on 74 crystals, 83 quadrupole couplings of various elements lay typically 10% from the measured ones, and within 25% four times in five, though small ones can be far off."}, "notes": ["The gradients are for atoms at rest. Vzz is the tensor's principal value of largest size. A coupling is the size of eQVzz/h, for the isotope's tabulated quadrupole moment Q (Stone, IAEA, INDC(NDS)-0833, 2021).", "The gradient at Ni is less sure than the known error says. In our repeats of gradients over 0.3 × 10²¹ V/m² that passed our other checks, our DFT code's and VASP's sizes differed by over a quarter at 17 of 48 sites of Ni and 12 of 44 of Ir, against 4% of all others."], "structure": {"origin_choice": 2, "cell": {"a": 7.122}, "sites": [["Y", "8a", 0.125, 0.125, 0.125], ["Ni", "16d", 0.5, 0.5, 0.5]], "relaxed_in": "r²SCAN", "starting_structure": "a calculated one from the Materials Project"}, "values": {"sites": {"Y": {"Vzz_1e21_V_per_m2": 0.0}, "Ni": {"Vzz_1e21_V_per_m2": -3.4, "asymmetry": 0.0, "Vzz_axis": "along ⟨111⟩", "isotope": "61Ni", "quadrupole_coupling_size_MHz": 13.3, "highest_NQR_line_MHz": 6.66}}}, "ground_state": {"method": "r²SCAN", "program": "our DFT code", "energy_above_hull_meV_per_atom": 5, "magnetic_order": "none"}, "notes_on_the_results": {"notes": ["By Löwdin's projections, Ni's d orbitals hold 8.86 electrons, and dxy + dx²−y² − (dxz + dyz)/2 − dz² is +0.06, with z along the axis of Vzz. These counts move charge from anions to cations, so they compare only between sites with like neighbours, and to about 0.03 electron. A positive imbalance makes Vzz more positive, but uneven p orbitals, which aren't counted, often outweigh it."]}, "run_times": {"this_property": ["Our DFT code, r²SCAN single point with electric field gradients, 2 runs (6 atoms): 8 s (13×13×13 k-mesh) and 11 s (16×16×16 k-mesh) on 4 vCPUs (AMD EPYC).", "Our DFT code, r²SCAN single point (6 atoms, 1,024 k-points): 6 s on 4 vCPUs (AMD EPYC).", "Together these used 1.7 vCPU-minutes."]}}